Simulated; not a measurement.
{"formula": "SrNiP", "space_group": "Cmce", "property": "relaxed structure and formation energy", "method": {"name": "r²SCAN", "program": "dft", "known_error": "On compounds other than oxides and halides in our tests, it missed measured formation enthalpies by 0.06 eV per atom and volumes by 1.6% on average. Its competing phases and elements may have used any of our builds. Put on one zero, their energies agreed within 0.13 meV per atom in nine of ten, but about one magnetic run in fifty ended in another state."}, "notes": ["A learned potential took the relaxation's first steps, and DFT finished it. No distortion of lower symmetry was looked for, except any that an order of spins or orbitals brings, so the crystal may be unstable against one.", "The hull is built from a list of measured and predicted phases of these elements, in the same method. Most of those were relaxed by a learned potential and then loosely by DFT, which in a few left the potential's cell as it was.", "In our tests the cohesive energies of 22 transition metals missed by 0.4 eV per atom on average, and a compound carries its elements' errors in proportion.", "The formation energy is relative to fcc Sr (ferromagnetic in r²SCAN, unlike the real metal; the moments lower that metal by about 8 meV per Sr atom), ferromagnetic fcc Ni and black P (measured enthalpies usually start from red P or else from white P, which lies higher)."], "caution": "Some of these results are doubtful; see the notes after them.", "structure": {"cell": {"a": 9.199, "b": 7.31, "c": 7.303}, "sites": [["Sr", "8d", 0.1892, 0, 0], ["Ni", "8f", 0, 0.118, 0.3807], ["P", "8f", 0, 0.1758, 0.6742]], "relaxed_in": "r²SCAN", "before_relaxation": {"source": "a guess, made by putting other elements into another crystal's structure, and relaxing or resizing it with learned potentials", "space_group": "Cmce", "cell": {"a": 9.163, "b": 7.313, "c": 7.31}, "sites": [["Sr", "8d", 0.1908, 0, 0], ["Ni", "8f", 0, 0.1197, 0.3794], ["P", "8f", 0, 0.1746, 0.6733]]}}, "values": {"formation_energy_eV_per_atom": -1.005, "energy_above_hull_meV_per_atom": 0, "cohesive_energy_eV_per_atom": 4.28, "band_gap_eV": 0.0, "states_at_fermi_level_per_eV_per_atom": 0.09, "unenhanced_sommerfeld_coefficient_mJ_per_K2_per_mol_of_atoms": 0.21, "density_g_per_cm3": 4.8, "volume_Å3_per_atom": 20.46, "magnetic_order": "none", "dimensions_of_bonding": 3, "is_polar": false, "nearest_neighbours_Å": {"Ni–P": 2.13, "Sr–Ni": 3.11}, "neighbours": {"Sr": "6 Ni (2 at 3.11, 2 at 3.39 and 2 at 3.40 Å), 6 P (2 at 3.20, 2 at 3.22 and 2 at 3.38 Å) and 5 Sr (1 at 3.48 and 4 at 3.82 Å)", "Ni": "3 P (1 at 2.13 and 2 at 2.18 Å), 1 Ni at 2.45 Å and 6 Sr (2 at 3.11, 2 at 3.39 and 2 at 3.40 Å)", "P": "3 Ni (1 at 2.13 and 2 at 2.18 Å) and 6 Sr (2 at 3.20, 2 at 3.22 and 2 at 3.38 Å)"}, "lowest_mixture_of_other_formulas": [{"formula": "Sr2Ni7P4", "space_group": "Pmn2_1", "share_of_atoms": 0.542, "formation_energy_eV_per_atom": -0.743, "structure_is_by_analogy": true}, {"formula": "Sr3P2", "space_group": "I-42d", "share_of_atoms": 0.417, "formation_energy_eV_per_atom": -1.259, "structure_is_from": "the Materials Project"}, {"formula": "Ni", "share_of_atoms": 0.042}], "energy_above_that_mixture_meV_per_atom": -78}, "notes_on_the_results": {"notes": ["The states at the Fermi level are averaged over about 0.1 eV. Its bands overlap so little that this average may be what gives it most of them, so they and the Sommerfeld coefficient are only rough.", "Through its 6 P, Sr shares a face with 1 Sr, edges with 5 Sr and 6 Ni, and corners with 16 Sr (Sr–P–Sr 107 to 152°) and 6 Ni. Through its 3 P, Ni shares edges with 6 Sr and 1 Ni, and corners with 6 Sr and 4 Ni (Ni–P–Ni 146°).", "Another structure of this formula, one built by analogy with a form of SrPtP, in space group P-6m2, lies 51 meV per atom above the crystal.", "The relaxed crystal is itself among the listed phases, one built by analogy with a form of BaPdP.", "No lower state came from starting with parallel spins.", "It has no gap, as the valence and conduction bands overlap, by at least 0.11 eV.", "Its bands, in r²SCAN, touch or overlap only slightly, and that functional can close a real gap."]}, "run_times": {"relaxation_and_ground_state": ["The learned potential PET-OMat, first guess at the structure, which DFT may not use (12 atoms): 7 s on 4 vCPUs (AMD EPYC).", "r²SCAN single point, 4 runs (12 atoms): from 7 s (128 k-points, light settings) to 25 s (128 k-points, spin-polarised, light settings) on 4 vCPUs, summing to 69 s.", "r²SCAN single point (12 atoms, 392 k-points): 13 s on 16 vCPUs (Intel Xeon).", "r²SCAN relaxation (12 atoms, 150 k-points, 5 steps): 13 s on 16 vCPUs (Intel Xeon).", "r²SCAN single point with band energies, 2 runs (12 atoms, 192 k-points): 11 s (bands at 172 k-points) and 38 s (bands at 510 k-points) on 16 vCPUs.", "r²SCAN single point with band energies (12 atoms, 192 k-points, bands at 18 k-points): 19 s on 4 vCPUs (Intel Xeon).", "Together these used 26 vCPU-minutes."]}}